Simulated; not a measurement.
{"material": "amorphous SiO₂/largely crystalline HfO₂ with an oxide layer of 50% Ce and 50% Sr", "family": "dipole layers between amorphous silica and largely crystalline hafnia", "design": {"dopant": "Sr", "codopant": "Ce", "share": 50}, "added_cations_1e14_per_cm2": {"Ce": 3.63, "Sr": 3.63}, "method": "Learned potentials made this structure. NEP89 quenched the two films, and PET-MAD relaxed them, and then, with every mass set to 25 u, melted the middle of the stack at 5000 K, held it at 3200 K for 4.5 ps, cooled it to 1400 K in 9 ps and then to 100 K, and relaxed it. r²SCAN at 500 eV (PAW, Γ point, dipole correction) then relaxed it for up to 12 steps, towards 0.12 eV/Å. Atoms tagged 0 stayed where the potentials put them, and those tagged 2 moved as one body. The undoped stacks' and crystalline oxides' values were calculated beforehand in the DFT code, with the same PAW files. A threshold shift is the vacuum step of a blank, which is the same stack with a layer of HfO₂, less this stack's.", "check_against_measurements": "This method missed its check: for six elements, differences between mean shifts were 0.32 V off, where 0.25 was allowed and predicting no change gives 0.44. That supports a large change's direction, and not its size. The other quantities are unchecked. No measured shift was compared for Ce. Measured with Sr alone, in other stacks: the most negative of five caps of unknown dose (Kirsch et al., Applied Physics Letters, 2008), whose shifts were 0.25 to 0.6 V in size (Sivasubramani et al., VLSI Symposium 2007).", "limits": "There is no silicon channel, gate metal or fixed charge, and the layer was put at the interface by hand. The potentials have no explicit long-range electrostatics. PET-MAD's energies favour large dipoles more than r²SCAN's do, so it probably exaggerates differences between layers. The slab's free faces can set its gap. The melt's height is fixed by an assumed volume for each oxide, which the added thickness mostly repeats.", "note": "This is one small glass. Its step scatters from glass to glass by 0.6 to 1.2 V, depending on the layer, so only the mean of many is a prediction. A state's shares are as the DFT code divides it among the atoms, and another division would give other shares.", "zero_of_the_shifts": "The blank only adds HfO₂ to HfO₂, which should shift nothing, yet its vacuum step lies 0.26 ± 0.05 V from that of the stack with no layer, for an unknown cause. So the zero of these shifts is unsure by about that much, and those from the blank were mostly more negative than the measured ones.", "threshold_shift_of_all_cells_V": {"mean": -0.709, "standard_error": 0.071, "cells": 123, "mean_from_the_stack_with_no_layer": -0.44}, "r2SCAN": {"vacuum_step_hafnia_less_silica_eV": 0.202, "slab_gap_eV": 0.658, "highest_filled_state_shares": {"O": 0.94, "Si": 0.0, "Hf": 0.05, "Ce": 0.01, "Sr": 0.01}, "lowest_empty_state_shares": {"O": 0.04, "Si": 0.0, "Hf": 0.0, "Ce": 0.96, "Sr": 0.0}, "threshold_shift_V": -1.256, "largest_force_left_eV_per_angstrom": 0.279, "dopants": {"Ce": {"effective_coordination_number": 4.13, "oxygen_bond_angstrom": 2.174, "share_of_its_oxygens_on_Si": 0.32, "share_of_its_oxygens_on_Hf": 0.63}, "Sr": {"effective_coordination_number": 5.85, "oxygen_bond_angstrom": 2.531, "share_of_its_oxygens_on_Si": 0.27, "share_of_its_oxygens_on_Hf": 0.68}}, "Si_O_Si_bridges": 44, "oxygens_on_one_Si": 8, "O_O_bonds": 0}, "structure_from_the_learned_potentials": {"cell_angstrom": [10.5, 10.5, 29.0], "elements": "O Si O O O Si Si Si Si O O Si O O Si O O Si O O O Si O O O O O Si Si Si O O O O O Si O Si O Si O O O Si Si O O O Si Si O O Si O Si O O O O O O Si O O Si O O O O O O Si Hf O O Hf O Hf O Hf O O Hf O Hf O O O O O Hf Hf Hf O O Hf O O O Hf O Hf O Hf O O O O Hf Hf Hf Hf O Hf O O O Hf O O O O O Hf O Hf O O O O Hf O O O O Hf O O O O O Hf O O O Ce Sr O Sr O Sr Ce O O O O O Ce O O O Sr Ce O", "tags": "00010110100001111010110111100011010001011100000110011110100001100101011122221121112222111111222122112222111122111222211221212211111221112122221111111111111111111111", "positions_angstrom": [[9.705, 2.914, 5.334], [5.353, 4.503, 6.745], [2.316, 9.972, 5.859], [7.368, 3.38, 11.056], [0.91, 6.389, 7.674], [10.142, 6.502, 12.74], [5.582, 10.2, 11.646], [0.956, 6.766, 6.075], [2.095, 7.363, 11.608], [6.154, 0.969, 7.94], [7.594, 1.298, 5.772], [10.492, 2.656, 8.484], [0.578, 3.699, 7.389], [7.997, 8.731, 10.133], [6.639, 2.69, 12.383], [1.436, 7.17, 10.091], [2.336, 10.062, 10.066], [9.18, 1.547, 6.11], [5.575, 10.044, 10.022], [6.654, 5.392, 6.365], [3.669, 7.079, 11.495], [2.525, 10.168, 11.682], [1.204, 1.643, 8.862], [1.782, 8.845, 12.232], [9.645, 6.613, 14.235], [5.934, 1.281, 11.994], [9.742, 5.051, 12.006], [7.882, 5.614, 7.371], [3.874, 9.891, 6.395], [2.011, 6.292, 8.86], [1.273, 6.447, 12.645], [7.664, 6.17, 10.579], [5.508, 2.968, 6.228], [5.641, 7.08, 9.322], [10.183, 0.298, 5.761], [0.75, 9.684, 6.324], [4.953, 0.424, 5.692], [7.28, 7.395, 9.518], [9.308, 1.839, 7.709], [4.606, 5.689, 9.404], [10.246, 10.118, 10.257], [5.465, 4.975, 10.652], [0.666, 5.363, 5.252], [6.073, 1.426, 6.374], [3.725, 6.947, 6.558], [9.153, 5.271, 6.526], [5.13, 4.514, 8.366], [2.997, 5.167, 9.62], [10.465, 3.735, 11.331], [10.303, 4.247, 6.067], [4.221, 5.457, 6.1], [10.044, 3.554, 9.754], [1.01, 0.039, 9.295], [8.864, 10.422, 12.368], [7.08, 4.677, 10.146], [3.804, 10.355, 7.959], [9.997, 2.343, 11.996], [2.442, 7.147, 5.622], [4.506, 8.368, 6.32], [0.769, 9.697, 7.957], [0.193, 8.203, 5.858], [9.19, 9.275, 11.16], [6.382, 9.037, 12.415], [7.91, 7.113, 8.021], [4.909, 0.551, 8.909], [4.054, 10.04, 12.162], [7.689, 4.542, 8.592], [4.217, 1.759, 9.802], [3.37, 6.848, 8.154], [2.012, 1.106, 12.138], [9.621, 7.914, 11.964], [9.213, 1.433, 13.05], [0.963, 6.182, 23.309], [0.954, 2.18, 21.741], [0.962, 4.705, 21.926], [4.461, 0.928, 23.322], [5.954, 4.311, 16.017], [2.814, 4.489, 18.372], [2.712, 5.031, 23.742], [1.124, 1.968, 19.707], [2.782, 0.843, 19.997], [0.571, 0.323, 18.792], [6.21, 3.591, 22.215], [6.213, 10.28, 23.748], [0.959, 0.925, 23.321], [7.959, 9.958, 21.927], [8.116, 5.343, 17.789], [6.219, 5.95, 19.514], [2.727, 6.014, 19.795], [9.741, 8.502, 20.072], [4.365, 4.266, 14.843], [4.527, 1.848, 19.628], [7.961, 6.181, 23.312], [4.457, 7.429, 21.734], [0.961, 9.96, 21.92], [7.736, 1.934, 19.626], [2.709, 2.222, 23.696], [7.956, 2.181, 21.736], [6.878, 6.767, 14.042], [9.755, 9.377, 18.133], [6.213, 7.471, 23.689], [7.96, 0.93, 23.32], [4.462, 9.956, 21.933], [2.711, 3.589, 22.22], [9.702, 3.06, 19.857], [8.487, 0.512, 18.354], [2.7, 8.532, 20.07], [9.727, 5.914, 19.755], [6.21, 8.843, 22.217], [9.71, 8.846, 22.206], [4.482, 7.199, 19.495], [9.863, 4.389, 18.204], [7.492, 2.763, 17.808], [4.461, 6.176, 23.317], [2.704, 7.474, 23.687], [9.703, 2.225, 23.698], [7.956, 7.431, 21.727], [0.97, 7.054, 19.613], [1.0, 5.599, 17.93], [9.712, 5.036, 23.74], [4.46, 4.705, 21.926], [7.152, 0.369, 15.685], [9.711, 7.476, 23.677], [6.144, 4.438, 18.08], [4.457, 2.177, 21.736], [2.709, 8.842, 22.212], [6.248, 3.353, 20.047], [8.141, 8.14, 17.934], [1.246, 3.037, 18.011], [4.13, 8.334, 17.804], [7.936, 7.028, 19.565], [9.712, 10.281, 23.737], [6.211, 5.03, 23.74], [0.998, 8.236, 17.909], [4.097, 6.117, 14.278], [8.634, 1.292, 16.384], [2.706, 10.279, 23.74], [6.189, 8.398, 20.032], [7.96, 4.708, 21.924], [0.963, 7.43, 21.723], [6.208, 2.222, 23.691], [9.709, 3.593, 22.221], [4.356, 5.774, 17.866], [2.085, 0.811, 16.236], [5.582, 3.702, 13.066], [2.66, 9.936, 18.244], [2.602, 6.888, 16.176], [2.702, 3.364, 20.118], [8.248, 8.886, 14.486], [1.562, 3.825, 11.438], [6.248, 9.766, 17.852], [1.432, 2.449, 15.572], [2.795, 4.326, 16.154], [9.905, 1.36, 14.487], [6.197, 0.756, 19.853], [9.719, 3.311, 16.383], [9.65, 10.015, 16.267], [5.519, 6.845, 12.68], [4.325, 0.616, 18.007], [3.1, 2.961, 13.87], [7.848, 2.309, 13.388], [8.153, 4.939, 15.192], [3.345, 2.735, 11.641], [4.449, 3.236, 18.178]]}, "structure_after_r2SCAN": {"cell_angstrom": [10.5, 10.5, 29.0], "elements": "O Si O O O Si Si Si Si O O Si O O Si O O Si O O O Si O O O O O Si Si Si O O O O O Si O Si O Si O O O Si Si O O O Si Si O O Si O Si O O O O O O Si O O Si O O O O O O Si Hf O O Hf O Hf O Hf O O Hf O Hf O O O O O Hf Hf Hf O O Hf O O O Hf O Hf O Hf O O O O Hf Hf Hf Hf O Hf O O O Hf O O O O O Hf O Hf O O O O Hf O O O O Hf O O O O O Hf O O O Ce Sr O Sr O Sr Ce O O O O O Ce O O O Sr Ce O", "tags": "00010110100001111010110111100011010001011100000110011110100001100101011122221121112222111111222122112222111122111222211221212211111221112122221111111111111111111111", "positions_angstrom": [[9.705, 2.914, 5.334], [5.353, 4.503, 6.745], [2.316, 9.972, 5.859], [7.451, 3.278, 10.964], [0.91, 6.389, 7.674], [10.32, 6.317, 12.626], [5.599, 10.073, 11.569], [0.956, 6.766, 6.075], [2.289, 7.198, 11.494], [6.154, 0.969, 7.94], [7.594, 1.298, 5.772], [10.492, 2.656, 8.484], [0.578, 3.699, 7.389], [7.989, 8.602, 10.148], [6.789, 2.507, 12.276], [1.459, 7.2, 10.072], [2.32, 10.139, 10.167], [9.18, 1.547, 6.11], [5.516, 9.935, 9.947], [6.654, 5.392, 6.365], [3.808, 6.772, 11.144], [2.522, 10.112, 11.794], [1.204, 1.643, 8.862], [2.172, 8.615, 12.268], [9.982, 6.338, 14.175], [6.238, 1.056, 11.84], [9.842, 4.87, 11.992], [7.882, 5.614, 7.371], [3.874, 9.891, 6.395], [2.011, 6.292, 8.86], [1.46, 6.26, 12.52], [7.648, 6.072, 10.594], [5.508, 2.968, 6.228], [5.65, 6.987, 9.314], [10.183, 0.298, 5.761], [0.75, 9.684, 6.324], [4.953, 0.424, 5.692], [7.254, 7.292, 9.52], [9.308, 1.839, 7.709], [4.54, 5.652, 9.487], [10.278, 9.981, 10.22], [5.464, 4.838, 10.642], [0.666, 5.363, 5.252], [6.073, 1.426, 6.374], [3.725, 6.947, 6.558], [9.153, 5.271, 6.526], [5.13, 4.514, 8.366], [2.9, 5.067, 9.516], [10.557, 3.539, 11.314], [10.303, 4.247, 6.067], [4.221, 5.457, 6.1], [10.125, 3.585, 9.741], [1.022, 0.032, 9.302], [8.79, 10.193, 12.224], [7.066, 4.587, 10.118], [3.804, 10.355, 7.959], [9.991, 2.097, 11.772], [2.442, 7.147, 5.622], [4.506, 8.368, 6.32], [0.769, 9.697, 7.957], [0.193, 8.203, 5.858], [9.237, 9.097, 11.075], [6.14, 8.762, 12.317], [7.91, 7.113, 8.021], [4.909, 0.551, 8.909], [4.088, 10.385, 12.076], [7.689, 4.542, 8.592], [4.3, 1.768, 9.79], [3.37, 6.848, 8.154], [1.848, 0.882, 12.451], [9.757, 7.738, 11.9], [9.268, 1.163, 12.86], [1.202, 5.251, 22.799], [1.194, 1.249, 21.231], [1.202, 3.774, 21.415], [4.7, -0.003, 22.812], [6.35, 3.633, 15.638], [3.012, 3.686, 17.862], [2.952, 4.1, 23.232], [1.381, 1.077, 19.203], [3.03, -0.063, 19.443], [0.822, -0.532, 18.263], [6.449, 2.66, 21.705], [6.452, 9.349, 23.238], [1.198, -0.006, 22.811], [8.198, 9.028, 21.417], [8.32, 4.646, 17.414], [6.43, 5.104, 19.104], [2.967, 5.15, 19.262], [9.965, 7.639, 19.527], [4.591, 3.861, 14.848], [4.718, 1.005, 19.064], [8.2, 5.25, 22.802], [4.697, 6.498, 21.224], [1.2, 9.029, 21.41], [7.96, 1.055, 19.2], [2.949, 1.291, 23.186], [8.195, 1.25, 21.226], [7.116, 6.336, 13.802], [9.981, 8.581, 17.618], [6.452, 6.54, 23.179], [8.199, -0.001, 22.81], [4.701, 9.025, 21.423], [2.95, 2.659, 21.71], [9.962, 2.163, 19.432], [8.712, -0.306, 17.931], [2.893, 7.636, 19.542], [9.938, 5.057, 19.341], [6.45, 7.912, 21.707], [9.949, 7.915, 21.696], [4.716, 6.355, 18.991], [10.0, 3.546, 17.841], [7.972, 2.091, 17.449], [4.701, 5.245, 22.807], [2.944, 6.543, 23.177], [9.942, 1.295, 23.188], [8.196, 6.5, 21.217], [1.19, 6.214, 19.11], [1.133, 4.762, 17.512], [9.951, 4.105, 23.229], [4.699, 3.774, 21.416], [7.382, -0.125, 15.306], [9.95, 6.546, 23.167], [6.39, 3.638, 17.709], [4.697, 1.246, 21.226], [2.949, 7.911, 21.702], [6.446, 2.471, 19.532], [8.377, 7.345, 17.357], [1.464, 2.164, 17.505], [4.467, 7.528, 17.389], [8.17, 6.216, 19.039], [9.951, 9.351, 23.227], [6.45, 4.099, 23.23], [1.168, 7.384, 17.345], [4.196, 5.647, 14.059], [8.889, 0.69, 16.048], [2.945, 9.348, 23.23], [6.456, 7.543, 19.519], [8.2, 3.778, 21.414], [1.202, 6.5, 21.213], [6.447, 1.291, 23.181], [9.948, 2.662, 21.711], [4.648, 4.884, 17.304], [2.301, -0.05, 15.664], [5.683, 3.481, 12.91], [2.926, 9.048, 17.679], [1.832, 6.024, 15.39], [2.965, 2.47, 19.58], [8.378, 8.451, 14.236], [1.632, 3.573, 11.584], [6.476, 8.95, 17.388], [1.651, 1.646, 15.159], [2.762, 3.732, 15.731], [10.057, 0.867, 14.189], [6.391, -0.087, 19.314], [9.99, 2.769, 15.895], [9.903, 9.389, 15.806], [5.603, 6.488, 12.633], [4.547, -0.189, 17.425], [3.553, 2.401, 13.777], [8.012, 2.162, 13.291], [8.424, 4.441, 14.892], [3.479, 2.466, 11.712], [4.673, 2.416, 17.574]]}, "run_times": ["melt and quench of 2 cells with the learned potential PET-MAD, 64 runs (164 atoms): 2,319 to 6,924 s each on 4 vCPUs (AMD EPYC, Intel Xeon).", "r²SCAN relaxation, 128 runs (164 atoms): 512 to 8,379 s each on 16 vCPUs (AMD EPYC, Intel Xeon).", "HSE06 single point, 4 runs (164 atoms): 915 to 1,430 s each on 16 vCPUs (Intel Xeon)."]}